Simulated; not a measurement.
{"film": "amorphous InGaZnO₄ of low density (5.53 g/cm³)", "defect": "an oxygen vacancy", "method": "Plane-wave PAW DFT in VASP 6.6.1, with the potentials In_d, Ga_d_GW, Zn, O and H, at 450 eV, in a periodic amorphous cell of about 72 metal atoms, made self-consistent at the one k-point (¼, ¼, ¼). Each run begins with a rough one in PBEsol, which in a charged cell gives a BRMIX warning, as it starts from neutral atoms. Every run is a single point at a structure that r²SCAN relaxed in our DFT code, in a cell that a learned potential had quenched. A defect's structure is a minimum from a search about one site. It needn't be the lowest there, nor its charge the stable one. The cell has one defect for about 100 O, and a uniform background cancels any charge. Its O are matched to the perfect film's by the least movement, which also names any vacant site, and a distance from the defect is from the nearest of that site and its H. r²SCAN and LAK are meta-GGAs, and HSE06 is a screened hybrid. A shift is a core electron's binding energy, as XPS sees it, less its element's mean in the perfect cell. An initial-state shift has no hole, and is that of the depth of r²SCAN's 1s level, for the metals too. A shift with the hole comes from the cost in total energy of taking an electron from one atom's O 1s, In 3d, Ga 2p or Zn 2p shell and out of the cell, while the valence electrons relax, without spin, and the atoms and the other core electrons are held. That cost less the 1s level's depth is set against its mean over eight O, or two atoms of that metal, drawn at random from the perfect cell, and the difference is added to the initial-state shift. A defect's cell is aligned with the perfect one on the levels of the half of the atoms that lie furthest from the defect. The atoms described are any hydroxyl's O, the nearest metal to any H on metal and, where electrons are trapped, the nearby metal or pair of metals whose spheres gain most s electrons in r²SCAN. Beside an H, those must also match the metals that hold the electrons in our DFT code. If that leaves no O or no metal, the most changed one is added, which is that within 4 Å whose 1s level the defect moves most, up or down. In, Ga and Zn count as bonded to O within 2.65, 2.35 and 2.5 Å, and to H within 2.45, 2.2 and 2.25, and H to O within 1.3.", "film's_making": "The film is modelled by 8 cubic, periodic and stoichiometric cells of 168 atoms, with no surface and no hydrogen of their own. A learned potential cooled each from a melt, at 10 K/ps from 1,900 to 700 K, in a swollen box that it then released, which left it less dense, with wider voids. r²SCAN relaxed the cells to zero pressure, though a cube keeps a shear stress of about 1 GPa, and aged them: it put a vacancy (neutral, and +2) or a proton at each O, or a hydride beside each metal atom, relaxed, undid that and relaxed again, and kept any form that was over 0.04 eV lower with no O–O or metal–metal bond. A wider search can still find lower ones. A sputtered or ALD film isn't made so, and its structure may differ.", "known_errors": "An initial-state shift can have the wrong sign beside a defect: in our first 450 or so defects, r²SCAN's hole added 0.4 to 1.0 eV at a hydroxyl, and took 0.3 to 1.0 eV from a metal with trapped electrons, 0.2 ± 0.1 from a hydride's metal and 0.1 ± 0.2 from an O beside a vacancy. Beside a charged defect that was alone, with no free carriers, the shifts would be roughly 0.2 eV higher for each positive charge and lower for each negative one, which can be 100% of them, and that isn't added. The few drawn atoms leave the zero of the shifts with a hole unsure by about 0.04 eV, or 8% of a shift of 0.5 eV. In five defects' cells, a cutoff of 600 eV or four k-points moved r²SCAN's shifts by at most 0.01 eV, or 2% of their mean size. Between gases, such shifts were within about 5% of those of PySCF with all electrons, though each metal had only two or three gases. No larger cell was tried, and no second code has repeated a film.", "lab_check": "Against hydroxyls' measured O 1s shifts in eight crystalline hydroxides and oxyhydroxides, r²SCAN's were 14% (0.16 eV) off on average, mostly too small, which passes our bar of 25%. LAK's and HSE06's were 12% off. In amorphous InGaZnO₄, ZnGa₂O₄ and ZnAl₂O₄, seven separations of O 1s from a metal's line, less the same in that metal's own oxide, were 92% (0.23 eV) off in r²SCAN, which misses that bar, though the sources themselves scatter by 0.1 to 0.3 eV. The shifts of metal–metal bonds in GaSe and InSe had the right sign and were 33% too small, but are too few for a test. No shift at a vacancy or a hydride was checked.", "series": "XPS shifts: oxygen vacancies in amorphous InGaZnO₄ of low density (5.53 g/cm³)", "cell": {"name": "cell 2, site 153", "atoms_with_no_defect": "In24 Ga24 Zn24 O96", "side_Å": 12.94, "film's_density_g/cm³": 5.53}, "charge": "+2", "metals_about_the_vacant_site_in_the_perfect_film": "InGa2Zn", "atoms_within_4_Å_of_the_defect_or_described_below,_by_their_numbers_in_this_cell,_xyz_in_Å": "the vacant site: 0.00 0.00 0.00; O 133: 0.47 -1.30 -0.08; Ga 28: 2.01 -0.28 0.47; Ga 31: -1.01 -1.75 0.89; In 22: 0.39 -1.26 -2.15; O 157: -2.46 -1.05 0.10; O 141: -0.52 -0.99 2.48; O 136: 2.42 -0.23 -1.33; Zn 58: -1.67 2.22 0.54; O 151: 2.18 1.24 1.54; O 114: -0.13 3.16 -0.02; O 125: 2.55 -1.65 1.64; O 123: -1.45 1.96 2.45; O 108: -0.62 -0.17 -3.55; Ga 39: -1.30 0.42 3.39; O 89: -1.52 -2.55 -2.34; Ga 34: 1.09 3.38 -1.37; O 90: 0.78 2.43 -2.82; O 128: -3.43 1.72 -0.09; Zn 66: 1.02 -1.48 3.53", "atoms": [{"line": "O 1s of atom 133", "is": "the most changed O within 4 Å", "neighbours_(and_how_many_O_each_metal_has)": "Ga at 1.83 Å (4 O), Ga at 1.92 Å (4 O), In at 2.06 Å (5 O)", "from_the_defect_Å": 1.38, "in_the_perfect_film": "Ga at 1.84 Å (5 O), In at 2.10 Å (5 O), In at 2.15 Å (6 O)", "moved_from_there_Å": 1.33, "initial-state_shift_in_r²SCAN_eV": 0.67, "of_which_the_change_from_the_perfect_film_eV": 0.96, "shift_with_the_hole_eV": {"r²SCAN": 0.73, "LAK": 0.73, "HSE06": 0.79}}, {"line": "Zn 2p of atom 58", "is": "the most changed metal within 4 Å", "neighbours": "O at 1.89, 1.93, 1.94 and 2.19 Å; nearest metal Ga at 2.77 Å", "from_the_defect_Å": 2.83, "in_the_perfect_film": "O at 1.96, 1.96, 2.02 and 2.06 Å; nearest metal In at 3.14 Å", "moved_from_there_Å": 0.89, "initial-state_shift_in_r²SCAN_eV": 0.59, "of_which_the_change_from_the_perfect_film_eV": 0.44, "shift_with_the_hole_eV": {"r²SCAN": 0.61, "LAK": 0.59, "HSE06": 0.65}}], "other_atoms_within_4_Å": {"columns": "the atom (and its neighbours), its distance from the defect in Å, its initial-state shift in r²SCAN, and the change in that from the perfect film, in eV", "rows": ["Ga 28 (4 O) 2.08 0.57 0.19", "Ga 31 (4 O, was 5 O) 2.21 0.12 0.28", "In 22 (5 O, was 6 O) 2.52 0.22 0.14", "O 157 (InGaZn) 2.68 -0.02 0.10", "O 141 (Ga2Zn) 2.72 0.35 0.16", "O 136 (InGa2) 2.77 0.20 -0.01", "O 151 (Ga2Zn) 2.95 0.44 0.15", "O 114 (InGaZn) 3.16 0.53 0.36", "O 125 (In2GaZn) 3.45 0.57 0.10", "O 123 (InGaZn) 3.46 0.16 0.09", "O 108 (In2Zn) 3.61 -0.41 0.09", "Ga 39 (4 O) 3.66 -0.03 0.02", "O 89 (In4) 3.77 -0.20 -0.04", "Ga 34 (4 O) 3.80 -0.06 0.19", "O 90 (GaZn2) 3.81 -0.39 0.19", "O 128 (Ga2Zn2) 3.84 0.89 0.08", "Zn 66 (5 O) 3.96 0.30 0.24"]}, "initial-state_shifts_in_r²SCAN_of_the_cell's_95_O": {"mean_change_from_the_perfect_film_of_the_12_within_4_Å_eV": 0.19, "greatest_eV": {"here": 0.91, "at_the_same_sites_in_the_perfect_film": 0.8}, "number_over_+0.8_eV": {"here": 3, "at_the_same_sites_in_the_perfect_film": 1}}, "rough_addition_to_the_shifts_beside_the_defect_if_it_were_alone,_with_no_background_or_free_carriers,_as_a_point_charge_in_the_film's_calculated_static_permittivity_eV": 0.47, "mean_seconds_for_one_hole_on_16_vCPUs,_with_the_last_two_starting_from_r²SCAN's_orbitals": {"the start in PBEsol": 480, "r²SCAN": 848, "LAK": 880, "HSE06": 3294}, "run_times": ["r²SCAN ground state, with core levels and field gradients, in VASP, 2 runs (167 to 168 atoms): 684 to 1,280 s each on 16 vCPUs (AMD EPYC, Intel Xeon).", "single points with a core hole in r²SCAN, then LAK, then HSE06, in VASP, 2 runs (167 atoms): 4,584 to 6,424 s each on 16 vCPUs (Intel Xeon).", "LAK ground state, with core levels and field gradients, in VASP (167 atoms): 901 s on 16 vCPUs (AMD EPYC).", "HSE06 ground state, with core levels and field gradients, in VASP (167 atoms): 3,760 s on 16 vCPUs (AMD EPYC)."]}